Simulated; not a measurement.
{"formula": "Ti6SnBi", "space_group": "Pm-3", "property": "relaxed structure and formation energy", "method": {"name": "r²SCAN", "program": "our DFT code", "known_error": "On alloys and other crystals with few anions or none in our tests, it missed measured formation enthalpies by 0.05 eV per atom and volumes by 1.5% on average. Its competing phases and elements may have used any of our builds. Put on one zero, their energies agreed within 0.13 meV per atom in nine of ten, but about one magnetic run in fifty ended in another state."}, "notes": ["A learned potential took the relaxation's first steps, and DFT finished it. No distortion of lower symmetry was looked for, except any that an order of spins or orbitals brings, so the crystal may be unstable against one.", "The values with spin–orbit coupling rest on a further run, with no atom moved and the spins started along c. All the others leave it out. In our tests on six compounds, our DFT code and VASP differed by 0.01 eV per atom on average in the coupling's effect on the formation energy.", "The hull is built from a list of measured and predicted phases of these elements, in the same method. Most of those were relaxed by a learned potential and then loosely by DFT, which in a few left the potential's cell as it was.", "In our tests the cohesive energies of 22 transition metals missed by 0.4 eV per atom on average, and a compound carries its elements' errors in proportion.", "Without spin–orbit coupling, which lowers free atoms of Tl, Pb, Bi and Po, the cohesive energy is too high.", "The states at the Fermi level are averaged over about 0.1 eV.", "The formation energy is relative to ω-Ti (lower in r²SCAN than its usual form), grey Sn and rhombohedral Bi.", "Our list of phases has no other structure of this formula, so none was compared.", "r²SCAN puts grey tin, the reference for Sn, about 0.1 eV per atom too far below white tin, the metal (against the real difference in Mehl et al., arXiv:2010.07168). So a metal's formation energy can be about 0.1 eV too high for each Sn atom, as our fit to measured intermetallics also finds, with a wide scatter. That changes its energy above the hull only where elemental Sn is a competing phase.", "r²SCAN can give a metal moments that are too large, or that the real one lacks, and can choose the wrong order."], "structure": {"cell": {"a": 5.292}, "sites": [["Ti", "6f", 0.2454, 0, 0.5], ["Sn", "1a", 0, 0, 0], ["Bi", "1b", 0.5, 0.5, 0.5]], "relaxed_in": "r²SCAN", "before_relaxation": {"source": "a calculated one from the Open Quantum Materials Database", "space_group": "Pm-3", "cell": {"a": 5.253}, "sites": [["Ti", "6f", 0.2464, 0, 0.5], ["Sn", "1a", 0, 0, 0], ["Bi", "1b", 0.5, 0.5, 0.5]]}}, "values": {"formation_energy_eV_per_atom": -0.263, "energy_above_hull_meV_per_atom": 3, "cohesive_energy_eV_per_atom": 4.47, "band_gap_eV": 0.0, "states_at_fermi_level_per_eV_per_atom": 0.97, "unenhanced_sommerfeld_coefficient_mJ_per_K2_per_mol_of_atoms": 2.28, "density_g_per_cm3": 6.89, "volume_Å3_per_atom": 18.53, "magnetic_order": "ferromagnetic", "kind_of_order_is_decided_in_this_method": true, "net_moment_μB_per_formula_unit": 6.15, "formation_energy_with_spin_orbit_eV_per_atom": -0.246, "band_gap_with_spin_orbit_eV": 0.0, "states_at_fermi_level_with_spin_orbit_per_eV_per_atom": 0.96, "dimensions_of_bonding": 3, "is_polar": false, "nearest_neighbours_Å": {"Ti–Ti": 2.6, "Ti–Sn": 2.95, "Ti–Bi": 2.97}, "neighbours": {"Ti": "10 Ti (1 at 2.60, 1 at 2.69 and 8 at 3.24 Å), 2 Sn at 2.95 Å and 2 Bi at 2.97 Å", "Sn": "12 Ti at 2.95 Å [icosahedron]", "Bi": "12 Ti at 2.97 Å [icosahedron]"}, "lowest_mixture_of_other_formulas": [{"formula": "Ti3Bi", "space_group": "C2/m", "share_of_atoms": 0.5, "formation_energy_eV_per_atom": -0.189, "structure_is_from": "our own calculations"}, {"formula": "Ti3Sn", "space_group": "Pm-3n", "share_of_atoms": 0.5, "formation_energy_eV_per_atom": -0.344, "structure_is_by_analogy": true}], "energy_above_that_mixture_meV_per_atom": 3}, "notes_on_the_results": {"notes": ["The relaxed crystal is itself among the listed phases, one from OQMD."]}, "run_times": {"relaxation_and_ground_state": ["The learned potential PET-MAD, first guess at the structure, which DFT may not use (8 atoms): 10 s on 4 vCPUs (Intel Xeon).", "Our DFT code, r²SCAN single point, 5 runs (8 atoms): from 9 s (54 k-points, spin-polarised) to 22 s (864 k-points, spin-polarised) on 4 vCPUs, summing to 76 s.", "Our DFT code, r²SCAN single point, 7 runs (16 atoms, spin-polarised): from 13 s (6×6×6 k-mesh, light settings) to 59 s (432 k-points) on 16 vCPUs (AMD EPYC), summing to 4.0 min.", "Our DFT code, r²SCAN relaxation, 3 runs (spin-polarised): from 6 s (8 atoms, 250 k-points, 6 steps) to 64 s (16 atoms, 128 k-points, 9 steps) on 16 vCPUs (AMD EPYC), summing to 1.9 min.", "Our DFT code, r²SCAN single point, 2 runs (spin-polarised, light settings): 35 s (8 atoms, 432 k-points) and 2.1 min (16 atoms, 216 k-points) on 16 vCPUs (AMD EPYC).", "Our DFT code, r²SCAN single point (8 atoms, 432 k-points, spin-polarised, light settings): 2.1 min on 4 vCPUs (AMD EPYC).", "Our DFT code, r²SCAN single point with band energies (8 atoms, 864 k-points, bands at 98 k-points, spin-polarised): 37 s on 4 vCPUs (Intel Xeon 6975P-C).", "Our DFT code, r²SCAN single point with density of states (8 atoms, 128 k-points, 1,024-point k-mesh for the density of states, spin-polarised): 19 s on 4 vCPUs (Intel Xeon 6975P-C).", "Our DFT code, r²SCAN+SOC single point with density of states (8 atoms, 128 k-points, 1,024-point k-mesh for the density of states): 9.6 min on 4 vCPUs (Intel Xeon Platinum 8259CL).", "Together these used 3.2 vCPU-hours."]}}